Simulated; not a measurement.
{"step": "Ti(C6H6)2* → Ti(cyclo[CCHCHCHCHCH])(C6H6)* + H*", "covered_by": "C6H6*, 3 in the cell, or 1.7 a nm²", "abbreviations": {"C6H6": "benzene, C6H6"}, "face": "C54-TiSi₂(111)", "about": "Part of a network of reactions for the thermal atomic layer deposition of TiSi2 on itself. The slab was cut from the crystal at rev-vdW-DF2's lattice (a = 4.805, b = 8.267, c = 8.541 Å), and is 6.9 Å thick, with its lowest 42% of atoms held and Si outermost. In rev-vdW-DF2 it had the lowest surface energy of 26 endings of 9 low-index faces that aren't polar, each in its smallest cell, at chemical potentials midway between those of the film's equilibria with its two neighbouring solids. In rev-vdW-DF2's tests of this slab with Cl, CO and an adatom, a finer k-mesh than the energies' moved an energy of adsorption by up to 0.01 eV (1.1%), a wider cell (where the site was the same) by 0.006 eV (0.5%), and more held layers by 0.04 eV (3.5%), where the percentages are of those energies' mean size. The film is taken to be this form of the crystal, though it may grow in another, or be amorphous.", "method": "Plane-wave PAW DFT in our DFT code. rev-vdW-DF2 made the structures and vibrations, from starts that learned potentials proposed, and r²SCAN+rVV10, optB88-vdW and RPBE are single points on those structures. optB88-vdW is close kin to rev-vdW-DF2, so their agreement shows little. RPBE has no dispersion, so it binds large fragments too weakly, to the slab and to each other. A star marks what is adsorbed. Energies are electronic, with no zero-point energy unless they say so. PET-MAD ran with D3 dispersion. The slab is Ti32Si64, with its lowest 40 atoms held, in a cell of 1.82 nm² by 27.5 Å, with a dipole correction. Its k-mesh is 2×2 shifted for structures and 2×2 shifted for energies, which are extrapolated from a Gaussian smearing of 0.2 eV. Each energy had a search for lower electronic states. rev-vdW-DF2's also tested for a magnet, and the other methods have spin only where it found one. In a bond or a structure the slab's atoms are marked (s) and the layer's (l), and z is from the slab's highest atom under the layer alone. Atoms count as bonded within 1.22 times the sum of their covalent radii plus 0.1 Å, and hollows of different stacking aren't told apart. Wavenumbers are with the slab held still, so by the reduced mass the stretch of a bond to one of its atoms is too low, by up to about half where that atom is much the lighter. The layer is held still too, so the stretch of a heavy atom's bond to one of its light atoms can be several times too low. The layer's copies are spectators, and whatever the equation names is added to them. Every structure has that same count, which stay whole on the slab but are arranged anew, and its energy is taken against the layer alone, as its own search arranged it, which needn't be the lowest way. What is added can squeeze the spectators into the rest of a small cell, which can cost more than on a wide face at this coverage. Only a metal atom that is added, bare or in a complex, may bond to spectators, and not if one of its ligands is their like. Any other bond to one counts as another species, and so as another step. Whether such a layer would form, or last at a process's temperature, isn't tested here. Each reactant and product is at its lowest found, in a cell of its own with the whole layer. But Ti(C6H6)2* was sought by landing the free molecule, so a lower form may lie behind a barrier. A path may pass through such a form, and the values still count from the given one.", "the_layer_alone_in_rev-vdW-DF2": {"copies_by_their_bonds": {"no bond to the slab": 3}}, "search": "The learned potential PET-MAD began 18 scans and 40 guesses with the bonds half made, tried tops in 64 further arrangements of the spectators, and refined the lowest. DFT tried 3 of its lowest paths, and a lower one may exist. Moves between sites, of the spectators too, are taken to be faster than the step.", "known_errors": ["Against 15 barriers of small molecules on Ru, Rh, Ir and NiAl, derived from measurements (three are those of functionals that match molecular beams, one of them RPBE), the mean absolute error was 0.41 eV (46% of the mean size) in rev-vdW-DF2, 0.50 (55%) in r²SCAN+rVV10, 0.35 (39%) in optB88-vdW and 0.16 (18%) in RPBE. On average rev-vdW-DF2 put the 7 from the gas 0.56 eV (77%) too low, the 5 splittings on the surface 0.29 eV (31%) too low and the 3 recombinations 0.28 eV (22%) too high. In rev-vdW-DF2, 29 differences between them of over 0.2 eV (0.87 on average) were 58% off, and 86% had the right sign. So rev-vdW-DF2 missed our pass mark (0.2 eV and 25%, with differences under 50% off and 85% right in sign). RPBE met it. Trends between faces are barely tested. No measured case had a halogen, a precursor or a large ligand, or was on Mo or a silicide.", "In all 26 whole reactions that were checked against tabulated enthalpies (of metal halides, carbonyls and RuO₄), all four methods put the way from the gaseous precursor to the film too far uphill, by a mean 1.6 to 1.9 eV a molecule (47% to 57% of the mean size). Their spread doesn't show this error, and how it's shared among the steps is unknown.", "That check is of clean faces. Among spectators only two values were checked, water's binding among O on Ru and CO's barrier to burning among O on Rh (with 0.44 of a layer, against the measured 0.5), and the mean absolute error was 0.18 eV (20% of the mean size) in rev-vdW-DF2, 0.33 (37%) in r²SCAN+rVV10, 0.18 (21%) in optB88-vdW and 0.27 (30%) in RPBE. These are too few for a pass.", "A lower arrangement may exist. A fragment that is no step's reactant has seldom had such a start.", "Of 161 random states and tops on covered faces, a search twice as long from another seed found one lower by over 0.1 eV for 29 (18%), by 1.12 eV at most, and only a higher one for 25. It found one for 1 of the 2 that had none.", "In 14 random cases with no spin in the narrower cells, VASP's r²SCAN+rVV10 gave the saddles' heights over their two ends within 0.008 eV of this program's on average (1.0% of their mean size), and 0.04 eV at worst."], "outcome": "The top is a saddle that was converged on DFT's forces, with a negative curvature along its mode. DFT relaxations from its two sides gave the structures before and after it. Those could stop at 0.05 eV/Å, so either may be a shelf and no true minimum.", "top_above_the_reactants_eV": {"covered": {"rev-vdW-DF2": 0.61, "r²SCAN+rVV10": 0.58, "optB88-vdW": 0.68, "RPBE": 0.97, "range": "0.39 eV, 55% of their mean size (0.10 eV without RPBE)"}, "clean": {"rev-vdW-DF2": 0.58, "r²SCAN+rVV10": 0.61, "optB88-vdW": 0.7, "RPBE": 0.75}}, "top_above_the_free_molecule_eV": {"covered": {"rev-vdW-DF2": -0.64, "r²SCAN+rVV10": -0.63, "optB88-vdW": -0.8, "RPBE": 1.32, "range": "2.12 eV, 250% of their mean size (0.17 eV without RPBE)", "signs": "differ, but only by RPBE's"}, "clean": {"rev-vdW-DF2": -0.48, "r²SCAN+rVV10": -0.55, "optB88-vdW": -0.46, "RPBE": 0.99}}, "rise_of_the_top_from_the_clean_face_eV": {"rev-vdW-DF2": -0.16, "r²SCAN+rVV10": -0.08, "optB88-vdW": -0.34, "RPBE": 0.32, "range": "0.66 eV, 293% of their mean size (0.26 eV without RPBE)", "signs": "differ, but only by RPBE's"}, "rates": {"about": "By transition-state theory, at kT/h over the highest in free energy of the top and the two sides, with no tunnelling, diffusion or count of equivalent paths. Where two fragments meet, a constant is per site, and is to be multiplied by both coverages. The adsorbate's atoms vibrate harmonically on a rigid slab, with imaginary modes and those under 50 cm⁻¹ raised to that, which understates the entropy of what is loosely bound. They leave out the layer's own vibrations and the entropy of its arrangements. The products apart have no energy here, so no rise to them is counted.", "°C": [200, 300, 400], "forward": {"rev-vdW-DF2_zero_point_change_to_the_top_eV": -0.15, "rev-vdW-DF2_prefactor_over_the_top_at_300_°C_per_s": "8.7e+11", "log10_rate_constant_per_s": {"rev-vdW-DF2": [6.9, 7.8, 8.5], "r²SCAN+rVV10": [7.3, 8.1, 8.7], "optB88-vdW": [6.2, 7.2, 8.0], "RPBE": [3.2, 4.7, 5.8], "range": [4.1, 3.4, 2.9], "range_without_RPBE": [1.1, 0.9, 0.7]}}, "from_the_gas": {"about": "Of an ideal gas that is trapped at every collision, and then either leaves or takes this step, on 15 sites a nm². It assumes a free way to where the path begins, which may be a ready hole in the layer, so the real chance may be orders of magnitude lower.", "collisions_per_site_and_s_at_10_Pa": [5700.0, 5100.0, 4700.0], "log10_chance_per_collision_if_the_way_in_is_free": {"rev-vdW-DF2": [0.0, -0.1, -0.4], "r²SCAN+rVV10": [0.0, -0.1, -0.4], "optB88-vdW": [0.0, 0.0, 0.0], "RPBE": [-19.0, -16.5, -14.8], "range": [19.0, 16.5, 14.8], "range_without_RPBE": [0.0, 0.1, 0.4]}}}, "in_rev-vdW-DF2": {"apart": {"Ti(C6H6)2*": "Ti to 1 Si", "H*": "H to 1 Si and 1 Ti"}, "along_the_path": {"before": {"eV_against_the_top_on_the_structures_mesh": -0.01, "parting_C24–H25_Å": 1.26, "bonded": "C to 1 Si; H to 1 Ti"}, "top": {"eV_against_the_top_on_the_structures_mesh": 0.0, "parting_C24–H25_Å": 1.37, "bonded": "C to 1 Si; H to 1 Ti"}, "after": {"eV_against_the_top_on_the_structures_mesh": -0.73, "parting_C24–H25_Å": 2.49, "bonded": "Ti to 1 Si; C to 1 Si; H to 1 Ti"}}, "at_the_top": {"bonds_to_the_slab_Å": {"C24–Si(s)": [1.99], "H25–Ti(s)": [2.03]}, "own_bonds_Å": {"Ti1–C2": 2.34, "Ti1–C4": 2.34, "C2–C4": 1.41, "Ti1–C6": 2.29, "C4–C6": 1.42, "Ti1–C8": 2.36, "C6–C8": 1.43, "Ti1–C10": 2.38, "C8–C10": 1.4, "Ti1–C12": 2.33, "C2–C12": 1.42, "C10–C12": 1.42, "Ti1–C14": 2.26, "Ti1–C16": 2.28, "C14–C16": 1.41, "Ti1–C18": 2.3, "C16–C18": 1.42, "Ti1–C20": 2.33, "C18–C20": 1.42, "Ti1–C22": 2.3, "C20–C22": 1.4, "Ti1–C24": 2.26, "C14–C24": 1.47, "C22–C24": 1.47, "Ti1–H25": 1.91, "C24–H25": 1.37}, "bader_charge_e": -0.33, "bader_charges_e": {"Ti1": 1.41, "C2": -0.11, "C4": -0.1, "C6": -0.15, "C8": -0.13, "C10": -0.12, "C12": -0.15, "C14": -0.19, "C16": -0.13, "C18": -0.13, "C20": -0.11, "C22": -0.16, "C24": -0.61}, "work_function_eV": {"the_layer_alone": 4.35, "with_it": 3.67}, "wavenumbers_cm-1": "315i 49 59 68 85 114 129 137 191 196 248 270 314 348 368 396 401 409 438 516 586 592 595 607 627 645 673 726 752 786 792 805 831 851 866 898 919 923 934 959 982 986 987 1002 1008 1024 1108 1121 1126 1136 1143 1215 1311 1312 1355 1371 1403 1420 1430 1431 1456 1465 1497 1539 3046 3056 3065 3076 3076 3090 3093 3097 3106 3115 3119", "to_the_nearest_spectators_Å": ["H13–H(l) 2.41", "C16–H(l) 2.84", "Ti1–H(l) 3.49"], "structure_Å": "Ti1 0.00 0.00 2.86; C2 0.63 1.76 4.26; H3 1.61 1.92 4.72; C4 -0.36 1.02 4.93; H5 -0.13 0.60 5.91; C6 -1.60 0.73 4.32; H7 -2.35 0.13 4.84; C8 -1.92 1.36 3.07; H9 -2.89 1.22 2.61; C10 -0.95 2.14 2.43; H11 -1.17 2.57 1.45; C12 0.36 2.30 2.97; H13 1.10 2.89 2.43; C14 -0.28 -2.09 2.04; H15 -1.07 -2.51 1.41; C16 -0.39 -2.17 3.44; H17 -1.27 -2.62 3.89; C18 0.66 -1.69 4.27; H19 0.57 -1.74 5.35; C20 1.84 -1.16 3.68; H21 2.64 -0.79 4.32; C22 1.97 -1.04 2.29; H23 2.88 -0.62 1.85; C24 0.89 -1.47 1.40; H25 0.41 -0.26 1.00; Si(s) 1.23 -2.16 -0.44; Ti(s) 0.46 0.22 -0.97; H(l) 3.13 4.16 2.66; H(l) 1.55 -4.18 2.93; H(l) -3.23 -1.32 3.06"}}, "notes": ["Ti(C6H6)2* is bound differently on the clean face (Ti to 1 Si), so the two faces' values are of unlike states.", "The two faces' tops are bound in unlike ways, so their difference includes a change of path.", "In RPBE the reactant lies above the free molecule at this structure, so barriers and rates from that state mean little there."], "doubts": ["The barrier to getting through the layer from the gas has no estimate here, and may be what limits this step."], "run_times": ["a search for a fragment's layers with the learned potential PET-MAD (192 atoms): 5,663 s on 16 vCPUs (AMD EPYC).", "anneals by molecular dynamics, and relaxations with a learned potential, and not DFT (132 atoms): 143 s on one shared H100.", "relaxations with a learned potential, and not DFT (132 atoms): 3 s on one shared H100.", "rev-vdW-DF2 relaxation of a slab in our DFT code, 4 runs (132 atoms): 192 to 464 s each on 16 vCPUs (AMD EPYC).", "rev-vdW-DF2 single point on a slab in our DFT code, with a search for lower electronic states, 4 runs (132 to 157 atoms): 64 to 344 s each on 16 vCPUs (AMD EPYC, Intel Xeon).", "a search for a fragment's poses with the learned potential PET-MAD (121 atoms): 1,454 s on 16 vCPUs (AMD EPYC).", "a search for a step's saddles with the learned potential PET-MAD, 2 runs (121 to 157 atoms): 1,871 to 2,337 s each on 16 vCPUs (AMD EPYC).", "a search for a fragment's poses among spectators with the learned potential PET-MAD (157 atoms): 912 s on 16 vCPUs (Intel Xeon).", "rev-vdW-DF2 search for a saddle and its ends in our DFT code, with the learned potential PET-MAD choosing the steps (157 atoms): 2,467 s on 16 vCPUs (AMD EPYC).", "r²SCAN+rVV10 single point on a slab in our DFT code, with a search for lower electronic states, 2 runs (132 to 157 atoms): 152 to 222 s each on 16 vCPUs (AMD EPYC, Intel Xeon).", "optB88-vdW single point on a slab in our DFT code, with a search for lower electronic states, 2 runs (132 to 157 atoms): 48 to 104 s each on 16 vCPUs (AMD EPYC, Intel Xeon).", "RPBE single point on a slab in our DFT code, with a search for lower electronic states, 2 runs (132 to 157 atoms): 32 to 34 s each on 16 vCPUs (AMD EPYC).", "rev-vdW-DF2 force constants of an adsorbate by finite differences in our DFT code, 5 runs (157 atoms): 690 to 4,189 s each on 16 vCPUs (AMD EPYC, Intel Xeon)."]}